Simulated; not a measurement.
{"formula": "Tl3VS4", "space_group": "I-43m", "property": "relaxed structure and ground state", "method": {"name": "rVV10", "program": "VASP 6.6.1", "in_general": "The crystal is relaxed with density functional theory in VASP, a plane-wave PAW code, using rVV10, a nonlocal van der Waals functional, with spin. DFT starts from a learned potential's guess (PET-MAD or PET-OMat) where that lies near the starting structure, and from the starting structure too where the guess goes far. A few collinear magnetic orders are tried wherever a moment survives, and the relaxation keeps the starting symmetry unless such an order lowers it. All this is at 0 K, for perfectly ordered crystals, without zero-point energy, spin–orbit coupling or a Hubbard U. VASP gives the energies, forces and stresses, and our own optimiser moves the atoms and the cell, with the stress corrected for the finite cutoff.", "caveats": ["Spin–orbit coupling, which is left out, may narrow this gap. In our tests on 202 insulators with thallium, pooled over methods from PBE and r²SCAN to hybrids and G₀W₀, it took 0.15 eV off the gap in the median, and up to 1.0."]}, "structure": {"cell": {"a": 7.61}, "sites": [["Tl", "6b", 0, 0.5, 0.5], ["V", "2a", 0, 0, 0], ["S", "8c", 0.1653, 0.1653, 0.1653]], "relaxed_in": "rVV10", "starting_structure": "a measured one from the Crystallography Open Database", "before_relaxation": {"space_group": "I-43m", "cell": {"a": 7.504}, "sites": [["Tl", "6b", 0, 0.5, 0.5], ["V", "2a", 0, 0, 0], ["S", "8c", 0.167, 0.167, 0.167]]}}, "values": {"volume_Å3_per_atom": 27.55, "density_g_per_cm3": 5.97, "formation_energy_eV_per_atom": -0.669, "band_gap_eV": 1.88, "least_direct_gap_eV": 1.88, "magnetic_order": "none"}, "measured": ["Measured at an unlisted temperature: a = 7.504 Å (Comptes Rendus Hebdomadaires des Seances de l'Academie des Sciences, Serie C, Sciences Chimiques 287, 47, 1978; COD 1530958). The relaxed volume is 4.3% larger. In the measured cell, the relaxed fractional coordinates put every atom within 0.03 Å of its measured place."], "notes_on_the_results": {"notes": ["Relaxed Tl₃VS₄: space group I-43m, 8 atoms in the primitive cell, 27.55 Å³ per atom, 5.97 g/cm³", "Neighbours: Tl has 4 S at 3.11 Å [TlS₄, with angles of 70 and 132°]. V has 4 S at 2.18 Å [VS₄ tetrahedron]. S has 1 V at 2.18 Å and 3 Tl at 3.11 Å. The shortest Tl–Tl distance is 3.81 Å and Tl–V 3.81 Å.", "Formation energy: −0.669 eV per atom, from hcp Tl (space group P6_3/mmc), bcc V (space group Im-3m) and orthorhombic S₈ (space group Fddd).", "Magnetism: no moments survive from a start with parallel spins.", "Band gap (rVV10): 1.88 eV, direct, at N. Spin–orbit coupling, which is left out, may narrow this gap. In our tests on 202 insulators with thallium, pooled over methods from PBE and r²SCAN to hybrids and G₀W₀, it took 0.15 eV off the gap in the median, and up to 1.0."]}, "run_times": {"this_calculation": ["VASP, rVV10 single point (8 atoms, 3×3×3 k-mesh, spin-polarised, light settings): 32 s on 16 vCPUs (AMD EPYC).", "The learned potential PET-OMat, finite-difference Hessian to precondition DFT's relaxation, 2 runs (8 atoms): 10 to 12 s each on 4 vCPUs (AMD EPYC).", "VASP, rVV10 relaxation, 2 runs (8 atoms): 87 s (5×5×5 k-mesh, 3 steps) and 1.7 min (3×3×3 k-mesh, 4 steps) on 16 vCPUs (Intel Xeon).", "VASP, rVV10 single point with band energies (8 atoms, 4×4×4 k-mesh, bands at 68 k-points): 76 s on 16 vCPUs (AMD EPYC).", "Together these used 80 vCPU-minutes."]}}